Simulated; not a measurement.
{"subject": "Diffusion of one Ru adatom on bare TiC(100)", "series": ["Adatoms on bare TiC(100), in which the adatom changes", "Ru adatoms on bare faces of compounds and semiconductors, in which the substrate changes"], "substrate": "The cell has Ti₃₆C₃₆ and one adatom, in 9.17 × 9.17 Å at 90°, and is 22.0 Å high. The slab was cut from the bulk crystal, with 4 atomic layers. The lowest 2 are held at the bulk's places. Its lattice constants are r²SCAN+rVV10's. The clean slab was relaxed in each semilocal method, also from one random shake, which found nothing lower by over 0.02 eV.", "method": {"r²SCAN+rVV10": "Plane-wave PAW in the DFT code, with a cutoff of 450 eV (the middle of a smooth one), 4 × 4 k-points shifted off Γ, Gaussian smearing of 0.15 eV extrapolated to zero, and a dipole correction. Spin is collinear, with a free moment. Each site and saddle is converged to 0.03 eV/Å on DFT's own forces, and each saddle's DFT curvature along its path is negative or nearly zero, unless a doubt says otherwise. Forces had an SCF tolerance of 1e-6 eV an atom, which is looser than the default. Each energy had the default, and the program's search for lower electronic states.", "rev-vdW-DF2": "Converged in the same way in the same cell, with a cutoff of 420 eV. Its points began at r²SCAN+rVV10's, and it had no search of its own for other sites or paths.", "RPBE": "Converged in the same way in the same cell, with a cutoff of 420 eV. Its points began at r²SCAN+rVV10's, and it had no search of its own for other sites or paths.", "search": "The learned potential PET-MAD-S v1.6.0 and then PET-OMat-S v1.0.0, corrected to this case's 19 r²SCAN+rVV10 points, proposed the structures. From 6 unlike places it found 2 sites and traced 3 paths between sites. Exchange with the surface's atoms isn't covered. Every energy here is DFT's, but which sites a saddle joins, and the stability of each point in other directions, rest on that corrected potential.", "left_out": "The energies have no zero-point or thermal part, and no spin–orbit coupling. The cell is neutral, and the surface has no defects but those named."}, "known_errors": ["Against 87 measured barriers on flat faces, mostly of metals, r²SCAN+rVV10's median error is 26% (0.08 eV), more often too high than too low, which misses our mark of 20%. Between cases that share an adatom or a substrate and differ by over 0.1 eV, it has the right order in 169 of 186 pairs, with a mean error of 47% of the mean difference. The measurements have errors too, and those of different laboratories sometimes differ severalfold. Only 9 of them aren't on metals (Ge(001), Si(001), TiO2(110), graphene), and there the median error is 31% (0.09 eV), or 26% in PBEsol.", "Against 26 measured adsorption energies of metal atoms, nearly all on metals, r²SCAN+rVV10's median error is 26% (0.53 eV; always guessing the measured median gives 15%), and it binds too strongly in 21. That misses our mark of 10%.", "A harder search from other starts, begun on another potential, was made for 19 random cases of this sort (4 slower ones, on the less symmetric faces above all, had not ended, and may do worse). It changed 1 of 18 barriers by over 0.03 eV (+0.12 eV), and 3 more had a value in only one of the searches. Rearranged structures are only met by chance, and it met one over 0.1 eV below the usual search's lowest in 4 of those cases. In one its lowest site was 0.1 eV (3%) lower.", "Thicker or wider slabs of this sort weren't tried with an adatom."], "meanings": "An adsorption energy is from the clean slab and the free atom, and is negative where the atom binds. A barrier for hopping is the highest saddle on the lowest route that was found from the adatom's lowest site to a copy of it, less that site's energy. A structure counts as rearranged, and not as a site, if an atom of the slab has left its place, or if the adatom lies over 2 Å below where it would touch the slab from above (by covalent radii).", "energies_eV": {"barrier for hopping, in the easiest direction": {"r²SCAN+rVV10": 0.452, "rev-vdW-DF2": 0.465, "RPBE": 0.465}, "adsorption energy": {"r²SCAN+rVV10": -4.234, "rev-vdW-DF2": -4.746, "RPBE": -3.734}}, "agreement_between_methods": ["The barrier for hopping spans 0.013 eV among these 3 methods, or 3% of their mean size.", "The adsorption energy spans 1.012 eV among these 3 methods, or 24% of their mean size.", "They agree on the sign of each energy that more than one of them gives."], "rates_per_second": {"about": "At 25, 100, 250 and 400 °C, for crossing one copy of that saddle from the site that its barrier counts from, by transition-state theory with no tunnelling or recrossing. Every method takes r²SCAN+rVV10's prefactors, which treat the adatom alone, on a held slab, as a quantum harmonic oscillator. The prefactors haven't been checked against measurements, and an error of 0.1 eV in a barrier changes a rate 49-fold at 25 °C and 5.6-fold at 400 °C.", "hopping, in the easiest direction": {"prefactor": "6.0e12, 6.0e12, 5.9e12, 5.9e12 (from vibrations of 3.8, 4.1 and 6.8 THz at the site, and 2.5 and 7.1 THz across the saddle)", "r²SCAN+rVV10": "1.4e5, 4.7e6, 2.6e8, 2.4e9", "rev-vdW-DF2": "8.3e4, 3.1e6, 2.0e8, 2.0e9", "RPBE": "8.3e4, 3.1e6, 2.0e8, 2.0e9", "fastest_over_slowest": "1.7, 1.5, 1.3, 1.3"}}, "routes_in_r²SCAN+rVV10": {"barrier for hopping, in the easiest direction": "Routes of this height span the whole plane. On the corrected potential one of them has 2 moves, of 1.5 and 1.5 Å, and advances by (3.1, 0.0) Å."}, "sites_and_saddles_in_r²SCAN+rVV10": {"lowest site": {"nearest_neighbours_A": "2 C at 2.01, 2 Ti at 2.42", "height_over_the_clean_slab's_outermost_atom_A": 1.58, "most_displaced_atom_of_the_slab": "C, by 0.24 Å", "adatom's_Bader_charge_e": 0.15, "adatom's_Hirshfeld_moment_muB": 1.34, "cell's_moment_muB": 1.77, "change_in_the_work_function_eV": -0.63, "atoms_around_the_adatom_A": "Ru 0.00 0.00 0.00; C -1.48 0.00 -1.35; C 1.48 0.00 -1.35; Ti 0.00 1.69 -1.73; Ti 0.00 -1.69 -1.73; C 1.54 3.09 -1.60; C -1.54 3.09 -1.60; C 1.54 -3.09 -1.60; C -1.54 -3.09 -1.60; Ti -3.07 1.56 -1.66; Ti 3.07 1.56 -1.66; Ti 3.07 -1.56 -1.66; Ti -3.07 -1.56 -1.66; C 0.00 1.52 -3.78; C 0.00 -1.52 -3.78; Ti 1.52 0.00 -3.79; Ti -1.52 0.00 -3.79"}, "saddle of the hop": {"energy_over_the_lowest_site_eV": 0.452, "nearest_neighbours_A": "1 C at 1.86, 2 Ti at 2.64", "height_over_the_clean_slab's_outermost_atom_A": 1.75, "most_displaced_atom_of_the_slab": "Ti, by 0.08 Å", "adatom's_Bader_charge_e": -0.03, "adatom's_Hirshfeld_moment_muB": 1.92, "cell's_moment_muB": 2.3, "change_in_the_work_function_eV": -0.65, "adatom's_rough_share_of_the_motion_along_the_path": 0.91, "atoms_around_the_adatom_A": "Ru 0.00 0.00 0.00; C 0.00 -0.60 -1.76; Ti 1.60 0.99 -1.85; Ti -1.60 0.99 -1.85; C 0.00 2.48 -1.70; Ti 1.57 -2.14 -1.84; Ti -1.57 -2.14 -1.84; C 3.08 -0.58 -1.76; C -3.08 -0.58 -1.76; Ti 0.00 -0.57 -3.96; C 0.00 -3.64 -1.75"}, "other site 1": {"energy_over_the_lowest_site_eV": 0.394, "nearest_neighbours_A": "1 C at 1.83, 4 Ti at 2.90", "height_over_the_clean_slab's_outermost_atom_A": 1.78, "most_displaced_atom_of_the_slab": "Ti, by 0.06 Å", "adatom's_Bader_charge_e": -0.09, "adatom's_Hirshfeld_moment_muB": 1.96, "cell's_moment_muB": 2.28, "change_in_the_work_function_eV": -0.68, "atoms_around_the_adatom_A": "Ru 0.00 0.00 0.00; C 0.00 0.00 -1.83; Ti 1.57 1.57 -1.87; Ti -1.57 1.57 -1.87; Ti 1.57 -1.57 -1.87; Ti -1.57 -1.57 -1.87; C 0.00 3.07 -1.77; C 3.07 0.00 -1.77; C -3.07 0.00 -1.77; C 0.00 -3.07 -1.77; Ti 0.00 0.00 -3.99"}}, "clean_surface": {"work_function_eV": {"r²SCAN+rVV10": 4.51, "rev-vdW-DF2": 4.66, "RPBE": 4.27}, "top_layer's_d_band_centre_from_the_Fermi_level_eV": {"r²SCAN+rVV10": {"Ti": 1.91}}}, "free_atom": {"moment_muB": {"r²SCAN+rVV10": 4.0, "rev-vdW-DF2": 4.0, "RPBE": 4.0}}, "run_times": ["r²SCAN+rVV10 relaxation of a clean slab (72 atoms): 227 s on 16 vCPUs (AMD EPYC).", "search for sites and paths on the learned potential PET-MAD-S v1.6.0 (73 atoms): 113 s on 8 vCPUs (AMD EPYC).", "r²SCAN+rVV10 single points that steer the search in the DFT code, 3 runs (73 atoms): 118 to 203 s each on 16 vCPUs (AMD EPYC, Intel Xeon).", "search for sites and paths on the learned potential PET-OMat-S v1.0.0, corrected to the DFT points so far, 4 runs (73 atoms): 90 to 282 s each on 8 vCPUs (AMD EPYC, Intel Xeon).", "r²SCAN+rVV10 points that settle a minimum, and its search for lower states, in the DFT code, 2 runs (73 atoms): 393 to 553 s each on 16 vCPUs (AMD EPYC, Intel Xeon).", "r²SCAN+rVV10 points that settle a saddle, and its search for lower states, in the DFT code, 2 runs (73 atoms): 663 to 1,349 s each on 16 vCPUs (Intel Xeon).", "r²SCAN+rVV10 single point of a clean slab, with the search for lower states, in the DFT code (72 atoms): 916 s on 16 vCPUs (Intel Xeon).", "r²SCAN+rVV10 states of a free atom in the DFT code (1 atoms): 40 s on 8 vCPUs (AMD EPYC).", "r²SCAN+rVV10 single points for the adatom's vibrations in the DFT code, 2 runs (73 atoms): 354 to 462 s each on 16 vCPUs (AMD EPYC, Intel Xeon).", "rev-vdW-DF2 relaxation of a clean slab, 2 runs (72 atoms): 14 to 147 s each on 16 vCPUs (AMD EPYC).", "rev-vdW-DF2 single point of a clean slab, with the search for lower states, in the DFT code (72 atoms): 226 s on 16 vCPUs (Intel Xeon).", "rev-vdW-DF2 states of a free atom in the DFT code (1 atoms): 24 s on 8 vCPUs (AMD EPYC).", "rev-vdW-DF2 points that settle a minimum, and its search for lower states, in the DFT code (73 atoms): 475 s on 16 vCPUs (Intel Xeon).", "rev-vdW-DF2 points that settle a saddle, and its search for lower states, in the DFT code (73 atoms): 543 s on 16 vCPUs (Intel Xeon).", "RPBE relaxation of a clean slab, 2 runs (72 atoms): 15 to 129 s each on 16 vCPUs (AMD EPYC).", "RPBE single point of a clean slab, with the search for lower states, in the DFT code (72 atoms): 181 s on 16 vCPUs (Intel Xeon).", "RPBE states of a free atom in the DFT code (1 atoms): 16 s on 8 vCPUs (AMD EPYC).", "RPBE points that settle a minimum, and its search for lower states, in the DFT code (73 atoms): 252 s on 16 vCPUs (Intel Xeon).", "RPBE points that settle a saddle, and its search for lower states, in the DFT code (73 atoms): 245 s on 16 vCPUs (AMD EPYC)."]}